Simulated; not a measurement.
{"formula": "Rb6O(AsO4)Cl", "space_group": "F-43m", "property": "spin–orbit splittings at the band edges", "method": {"name": "r²SCAN with spin–orbit coupling", "program": "dft", "known_error": "In our tests on 11 semiconductors with no atom heavier than tellurium, r²SCAN's split-off energies were typically 5% under the measured ones (in Carrier and Wei, arXiv:cond-mat/0403409), while its gaps are usually too narrow, and its spin splittings have had only one test against measurement (Sakano et al., arXiv:1205.3005)."}, "notes": ["The bands, and so the gap, were made self-consistent with spin–orbit coupling, with no atom moved.", "Coordinates of k are in the reciprocal axes of the conventional cell.", "The remaining notes are on the crystal's structure and ground state.", "The gap in r²SCAN+rVV10 is typically 20 to 30% too narrow, by our tests."], "values": {"r²SCAN_gap_without_the_coupling_eV": 2.01, "r²SCAN_gap_with_the_coupling_eV": 2.01, "valence_top_at": "near k = (0.58, 0.58, 0)", "conduction_bottom_at": "Γ", "valence_spin_splitting_meV": 0, "conduction_spin_splitting_meV": 0, "conduction_spin_splitting_coefficient_α_eV_Å": "under 0.05"}, "structure": {"cell": {"a": 11.068}, "sites": [["Rb", "24f", 0.24, 0, 0], ["As", "4c", 0.25, 0.25, 0.25], ["O", "4a", 0, 0, 0], ["O", "16e", 0.3386, 0.3386, 0.3386], ["Cl", "4d", 0.75, 0.75, 0.75]], "relaxed_in": "r²SCAN+rVV10", "starting_structure": "a calculated one, made by putting other elements into a structure from the Materials Project or the Crystallography Open Database and relaxing it with the learned potential PET-OMat"}, "ground_state": {"method": "r²SCAN+rVV10", "program": "dft", "energy_above_hull_meV_per_atom": 67, "magnetic_order": "none"}, "notes_on_the_results": {"notes": ["Without the coupling, the valence edge at L has three levels within 156 meV. With it, the second pair of levels there lies 2.2 meV lower than the first, and the third 157 meV lower. The closest fit to one threefold level has a split-off energy of 3.4 meV. That doesn't count as a value, since unrelated levels can fit so small an energy by chance.", "Without the coupling, the conduction edge isn't a threefold level that lies clear of the other bands, so it gets no split-off energy.", "Spins at the valence edge: the band's two branches lie within 1 meV of each other. The edge is a valley away from the k-points at which time reversal makes them meet, so it has no linear coefficient.", "Spins at the conduction edge: the band's two branches lie within 1 meV of each other. Near Γ they have no splitting that is linear in k, or one with a coefficient under 0.05 eV Å."]}, "run_times": {"this_property": ["r²SCAN single point, 2 runs (13 atoms): 7 s (3×3×3 k-mesh) and 7 s (5×5×5 k-mesh) on 4 vCPUs.", "r²SCAN single point with band energies, 2 runs (13 atoms, 3×3×3 k-mesh): 8 s (bands at 21 k-points) and 11 s (bands at 10 k-points) on 4 vCPUs.", "r²SCAN+SOC single point with band energies (13 atoms, 3×3×3 k-mesh, with a search for the band edges over many further k-points): 13 s on 16 vCPUs (AMD EPYC).", "Together these used 5.7 vCPU-minutes."]}}